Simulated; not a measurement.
{"formula": "La2MgCo2", "space_group": "Immm", "property": "magnetic ordering temperature, exchange couplings and magnons", "method": {"name": "r²SCAN linear response, with a classical Monte Carlo", "program": "The DFT code and UppASD 6.0.2"}, "notes": ["The spins are turned slightly, with all the electrons free to relax, and the energy is mapped on E = −Σ J e·e over pairs of unit vectors, so a positive J favours parallel spins.", "The Curie–Weiss temperature is much rougher than an ordering temperature, and can have the wrong sign where couplings compete.", "A coupling's neighbours are the number of such pairs that an atom of its first site has, on average.", "The remaining notes are on the crystal's structure and ground state.", "r²SCAN puts the magnetic metals Cr, Fe and Co too low in energy beside many of their compounds, so one that has been made can seem unstable, most of all where that element is among its competing phases.", "r²SCAN can give a metal moments that are too large, or that the real one lacks, and can choose the wrong order."], "caution": "Some of these results are doubtful; see the notes after them.", "values": {"neel_temperature_K": 193, "mean_field_temperature_K": 687, "curie_weiss_temperature_K": 237, "model_keeps_the_order": true, "magnon_bandwidth_meV": 578, "fastest_magnon_speed_km_per_s": 100, "slowest_magnon_speed_km_per_s": 58, "mean_spins_by_hirshfeld_partitioning_μB": {"Co": 1.23}, "chief_couplings": [{"pair": "Co–Co", "distance_Å": 2.24, "neighbours": 1, "spins": "parallel", "J_meV": 125.8}, {"pair": "Co–Co", "distance_Å": 3.63, "neighbours": 1, "spins": "opposed", "J_meV": 4.2}, {"pair": "Co–Co", "distance_Å": 4.41, "neighbours": 2, "spins": "opposed", "J_meV": -10.7}, {"pair": "Co–Co", "distance_Å": 4.95, "neighbours": 1, "spins": "opposed", "J_meV": -6.1}, {"pair": "Co–Co", "distance_Å": 4.95, "neighbours": 1, "spins": "opposed", "J_meV": -0.6}, {"pair": "Co–Co", "distance_Å": 5.0, "neighbours": 2, "spins": "opposed", "J_meV": -5.1}, {"pair": "Co–Co", "distance_Å": 5.0, "neighbours": 2, "spins": "parallel", "J_meV": -2.0}, {"pair": "Co–Co", "distance_Å": 5.71, "neighbours": 2, "spins": "parallel", "J_meV": 6.1}, {"pair": "Co–Co", "distance_Å": 5.76, "neighbours": 4, "spins": "opposed", "J_meV": -4.3}, {"pair": "Co–Co", "distance_Å": 5.76, "neighbours": 4, "spins": "parallel", "J_meV": -2.2}]}, "structure": {"cell": {"a": 4.411, "b": 5.869, "c": 8.865}, "sites": [["La", "4i", 0, 0, 0.2957], ["Mg", "2b", 0, 0.5, 0.5], ["Co", "4g", 0, 0.3095, 0]], "relaxed_in": "r²SCAN", "starting_structure": "a guess, made by putting other elements into a known structure and scaling its cell"}, "ground_state": {"method": "r²SCAN", "program": "dft", "energy_above_hull_meV_per_atom": 138, "magnetic_order": "antiferromagnetic"}, "notes_on_the_results": {"notes": ["In this calculation it is a metal. The spins of Co are given the atoms' own moments, by Hirshfeld's partitioning, since the DFT code's figure for the moment that turns with each is much smaller, or of the other sign. The magnons depend on that choice, and are rough.", "All of one atom's couplings add up to: Co +211 meV. In such a sum each counts as positive where it favours this order. The model fades them out between 12 and 24 Å, and each sum is of the faded ones, though the chief couplings are given whole. Pairs that the crystal's symmetry relates have different couplings in this order, which no Heisenberg model on a rigid lattice would give. One cause may be that the order strains the cell, so that the pairs' lengths differ from those listed by up to 0.25 Å. The couplings are therefore averaged for all but the magnons, and then add up to: Co +178 meV. In the model, parallel spins lie 58 meV per spin above this order, with the structure held.", "This order isn't quite stable in the model, but cooling it in UppASD finds nothing that is lower by a thousandth of its energy.", "In one direction its order has next to no stiffness, since its layers or chains are hardly coupled or since couplings cancel, and a lone layer or chain of such spins never quite orders. So the Monte Carlo's figure is only an estimate: the temperature at which the order spreads across the finite sample that was simulated, or across one of its layers. Whether and where the real crystal orders would depend on its anisotropy and on quantum fluctuations, which are left out.", "The magnons are from linear spin-wave theory without anisotropy. The higher magnons would be broadened by the electrons' spin flips.", "The response is on a k-mesh of 486 points, with a smearing of 0.1 eV.", "A metal's distant couplings converge slowly. In our test on 142 metals of up to 16 atoms, by the force theorem, a k-mesh 1.5 times as fine, with the couplings faded out by 36 Å, changed the mean-field temperature by a median 1%. It changed those stiffnesses and magnon speeds that we would give as values by a median 3%, and one in ten by over 14%, and it reversed the order's stability against small turns in 9 of the metals.", "The remaining notes are on the crystal's structure and ground state.", "Another structure of this formula, one from Alexandria in space group Cmmm, lies 83 meV per atom below the crystal.", "In its magnetic order, a distortion strains the crystal by up to 2.0% and shifts atoms by up to 0.09 Å, which is averaged out in the structure that is given."]}, "run_times": {"this_property": ["r²SCAN single point (10 atoms, 63 k-points, spin-polarised, light settings): 19 s on 4 vCPUs (Intel Xeon).", "r²SCAN single point with exchange couplings (10 atoms, 486 k-points, spin-polarised): 14 min on 16 vCPUs (Intel Xeon).", "UppASD, classical Heisenberg Monte Carlo temperature scan with the model's ground state and spin waves (4 spins and 2,016 couplings per cell, supercells of some thousands of spins): 29 min on 2 vCPUs (AMD EPYC).", "Together these used 4.7 vCPU-hours."]}}